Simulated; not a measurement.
{"formula": "Cs4Pb3PuBr12", "space_group": "C2/m", "property": "orbital make-up of the electronic states", "method": {"name": "r²SCAN+U (U = 1 eV on Pu), with Löwdin's projections of the states", "program": "dft", "known_error": "We haven't tested it with a U on an f shell, and without a U another choice of orbitals often changes a share by 10 to 60% of itself, and typically moves a centre by 0.1 eV, or by 0.3 for an early metal's d and 0.7 for a metal's p."}, "notes": ["The DFT code projects the states on free atoms' orbitals, made orthogonal by Löwdin's method, and our own script averages over energy, so counts and shares are approximate.", "A shell's centre is the mean energy of the middle 80% of its filled states, over all its element's atoms, and its marks are the means around their 10% and 90% points. Its count includes its share of the bonds, so a formally empty shell has one too.", "Energies are from the Fermi level, and states are counted down to −12 eV, or −17 for Cs 5p, Pb 6s, Pb 6p, Pu 6d and Br 4p. A shell may have gaps between its marks, so its centre is a mean and needn't be a level. Weight in a distant band can pull a mark far out, and the centre too.", "The U lowers the filled states of the shell that it acts on and raises the empty ones, so these figures depend on its size.", "In reality the 5f states of Pu are much changed by spin–orbit coupling and by correlation, which are left out, so their figures are only a rough guide.", "Densities of states are of both spins, and are converged to about 5%, except beside narrow peaks and in dips. Those at the Fermi level are averaged over about 0.1 eV, so beside a steep edge they take in its tail.", "The empty d shell of Cs isn't projected on, though those of Ca, Sr and Ba are. So the other atoms' figures take in part of that weight, and can read up to about a fifth higher than they would beside one of those three.", "The rest of the states lies in shells that aren't named, such as most elements' outer s, or in no orbital, as between the atoms. Most metals' empty p shells aren't projected on, so their neighbours' counts and shares take in part of that weight.", "The d shell of Pu is wide enough to take in part of the neighbours' states, so its weight in the filled states and at the Fermi level can be too high.", "These states are calculated without spin–orbit coupling, which would split Br 4p, Cs 5p and Pb 6p.", "The remaining notes are on the crystal's structure and ground state.", "The ground state's moments on plutonium are the spins alone, without the orbital moments that spin–orbit coupling brings. The real moments on plutonium, and their order, may be quite different, and in many such metals they vanish.", "r²SCAN+U can choose the wrong magnetic order, or give one to a crystal that really has none."], "caution": "The crystal's structure or ground state is in some doubt; see the notes after the results.", "structure": {"cell": {"a": 11.728, "b": 16.762, "c": 10.214, "beta": 124.84}, "sites": [["Cs", "2a", 0, 0, 0], ["Cs", "2b", 0, 0.5, 0], ["Cs", "4f", 0.25, 0.25, 0.5], ["Pb", "2c", 0, 0, 0.5], ["Pb", "4e", 0.25, 0.25, 0], ["Pu", "2d", 0, 0.5, 0.5], ["Br", "4g", 0, 0.2144, 0], ["Br", "4i", 0.2151, 0, 0.4275], ["Br", "8j", 0.0806, 0.3737, 0.7447], ["Br", "8j", 0.1656, 0.1261, 0.7475]], "relaxed_in": "r²SCAN+U (U = 1 eV on Pu)", "starting_structure": "a calculated one from the Alexandria database"}, "values": {"filled_shells": {"Cs 5p": {"electrons_per_atom": 6.0, "centre_eV": -10.55, "lower_mark_eV": -10.7, "upper_mark_eV": -10.4}, "Pb 6s": {"electrons_per_atom": 1.9, "centre_eV": -9.64, "lower_mark_eV": -10.7, "upper_mark_eV": -3.9}, "Pb 6p": {"electrons_per_atom": 1.2, "centre_eV": -5.88, "lower_mark_eV": null, "upper_mark_eV": -4.6}, "Pu 6d": {"electrons_per_atom": 1.1, "centre_eV": -5.23, "lower_mark_eV": -7.4, "upper_mark_eV": -4.5}, "Pu 5f": {"electrons_per_atom": 6.0, "centre_eV": -0.53, "lower_mark_eV": -1.2, "upper_mark_eV": -0.1}, "Br 4p": {"electrons_per_atom": 5.5, "centre_eV": -4.8, "lower_mark_eV": -6.0, "upper_mark_eV": -4.2}}, "states_at_the_fermi_level_per_eV_per_atom": 0.21, "mean_states_per_eV_per_atom_in_ranges_from_the_fermi_level": {"−1.5 to 0 eV": 0.2, "−0.3 to 0 eV": 0.45, "0 to 0.3 eV": 0.3, "0 to 1.5 eV": 0.39}, "shares_at_the_fermi_level_percent": {"Pu 5f": 64, "Pb 6p": 27, "Br 4p": 4, "the rest": 5}, "states_at_the_fermi_level_per_eV_per_atom_of_its_element": {"Pb 6s": 0.001, "Pb 6p": 0.37, "Pu 6d": 0.015, "Pu 5f": 2.65, "Br 4p": 0.012}}, "ground_state": {"method": "r²SCAN+U", "program": "dft", "energy_above_hull_meV_per_atom": 53, "magnetic_order": "ferromagnetic", "kind_of_order_is_decided_in_this_method": false}, "notes_on_the_results": {"notes": ["Part of Pb 6p lies far down, among the s bands, which pull its lower mark down to −8.2 eV, so that isn't given as a value.", "Within 1.5 eV of the Fermi level the density of states, per eV and atom and averaged over about 0.1 eV, is highest (0.70) at −0.80 eV. It stays above half of that from −0.93 to −0.68 eV. Unaveraged, it is under 0.002, as in a gap or a very light band, from about −3.08 to −0.93 eV.", "The remaining notes are on the crystal's structure and ground state.", "The crystal's relaxation moved far from the starting structure.", "The crystal's relaxation began in space group Im-3m with 20 atoms in the primitive cell, and didn't keep that symmetry.", "The magnetic order is undecided, since the lowest states are too close to rank with confidence.", "The electrons with a U may settle in several states, and this is the lowest that a search found in this cell. An order of f orbitals can distort a crystal far more here than it really does.", "The ground state's Fermi level lies about 0.3 eV above a gap of about 0.4 eV, with 3 electrons between them for every 20 atoms.", "The crystal comes out as a metal with its U, which suits insulators: a U favours moments, and an order of charges or orbitals that would open a gap can be missed.", "Spin–orbit coupling takes the ground state's density of states at the Fermi level from 0.21 to 0.39 per eV per atom."]}, "run_times": {"this_property": ["r²SCAN+U single point with density of states (20 atoms, 5×5×5 k-mesh, 8×8×8 k-mesh for the density of states, spin-polarised): 6.7 min on 16 vCPUs (Intel Xeon)."]}}